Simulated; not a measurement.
{"formula": "YHS", "space_group": "P-6m2", "property": "Bader charges", "method": {"name": "r²SCAN, with Bader's analysis of the density", "program": "our DFT code", "known_error": "In our tests on over 100 crystals, our DFT code's and VASP's mean charges of an element differed by 0.01 e in the median, and by about 0.3 e at most, in perchlorates, where our DFT code's match a calculation with all the electrons."}, "notes": ["A Bader charge is not an oxidation state: in a salt it's usually smaller, and in an alloy it also counts how the atoms share the space.", "Our own script averages the atoms' charges, and gives any maximum of the density on a bond between two like atoms of a non-metal or metalloid to those atoms.", "The remaining notes are on the crystal's structure and ground state.", "The gap in r²SCAN is typically 20 to 30% too narrow, by our tests."], "structure": {"cell": {"a": 3.745, "c": 3.749}, "sites": [["Y", "1a", 0, 0, 0], ["H", "1c", "1/3", "2/3", 0], ["S", "1f", "2/3", "1/3", 0.5]], "relaxed_in": "r²SCAN", "starting_structure": "a calculated one, made by putting other elements into a structure from the Materials Project or the Crystallography Open Database and relaxing it with the learned potential PET-OMat"}, "values": {"mean_charges_e": {"Y": 1.96, "H": -0.63, "S": -1.34}, "mean_basin_volumes_Å3": {"Y": 13.5, "H": 7.3, "S": 24.7}}, "ground_state": {"method": "r²SCAN", "program": "our DFT code", "energy_above_hull_meV_per_atom": 0, "magnetic_order": "none"}, "run_times": {"this_property": ["Our DFT code, r²SCAN single point with Bader charges (3 atoms, 10×10×10 k-mesh): 4 s on 4 vCPUs (Intel Xeon)."]}}